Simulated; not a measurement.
{"fragment": "CH3CC", "formula": "C3H3", "covered_by": "Al(CH3)*, 5 in the cell, or 5.3 a nm²", "face": "NiAl(110)", "about": "Part of a network of reactions for the thermal atomic layer deposition of NiAl on itself. The slab was cut from the crystal at rev-vdW-DF2's lattice (a = 2.881 Å), and is 6.2 Å thick, with its lowest 50% of atoms held and Al and Ni outermost. In rev-vdW-DF2 it had the lowest surface energy of 8 endings of 5 low-index faces that aren't polar, each in its smallest cell, at chemical potentials midway between those of the film's equilibria with its two neighbouring solids. In rev-vdW-DF2's tests of this slab with Cl, CO and an adatom, a finer k-mesh than the energies' moved an energy of adsorption by up to 0.02 eV (1.2%), a wider cell (where the site was the same) by 0.01 eV (1.1%), and more held layers by 0.04 eV (2.9%), where the percentages are of those energies' mean size.", "method": "Plane-wave PAW DFT in our DFT code. rev-vdW-DF2 made the structures and vibrations, from starts that learned potentials proposed, and r²SCAN+rVV10, optB88-vdW and RPBE are single points on those structures. optB88-vdW is close kin to rev-vdW-DF2, so their agreement shows little. RPBE has no dispersion, so it binds large fragments too weakly, to the slab and to each other. A star marks what is adsorbed. Energies are electronic, with no zero-point energy unless they say so. PET-MAD ran with D3 dispersion. The slab is Al32Ni32, with its lowest 32 atoms held, in a cell of 0.94 nm² by 25 Å, with a dipole correction. Its k-mesh is 2×2 shifted for structures and 3×3 for energies, which are extrapolated from a Gaussian smearing of 0.2 eV. Each energy had a search for lower electronic states. rev-vdW-DF2's also tested for a magnet, and the other methods have spin only where it found one. In a bond or a structure the slab's atoms are marked (s) and the layer's (l), and z is from the slab's highest atom under the layer alone. Atoms count as bonded within 1.22 times the sum of their covalent radii plus 0.1 Å, and hollows of different stacking aren't told apart. Wavenumbers are with the slab held still, so by the reduced mass the stretch of a bond to one of its atoms is too low, by up to about half where that atom is much the lighter. The layer is held still too, so the stretch of a heavy atom's bond to one of its light atoms can be several times too low. The layer's copies are spectators, and whatever the equation names is added to them. Every structure has that same count, which stay whole on the slab but are arranged anew, and its energy is taken against the layer alone, as its own search arranged it, which needn't be the lowest way. What is added can squeeze the spectators into the rest of a small cell, which can cost more than on a wide face at this coverage. Only a metal atom that is added, bare or in a complex, may bond to spectators, and not if one of its ligands is their like. Any other bond to one counts as another species, and so as another step. Whether such a layer would form, or last at a process's temperature, isn't tested here.", "the_layer_alone_in_rev-vdW-DF2": {"copies_by_their_bonds": {"Al to 2 Al and 2 Ni": 5}, "contacts_of_bonding_length_between_copies": {"Al–Al": 2}}, "known_errors": ["Against 9 binding energies of H, O and small molecules on Ru, Rh and Ir, derived from measurements, the mean absolute error was 0.33 eV (29% of the mean size) in rev-vdW-DF2, 0.49 (43%) in r²SCAN+rVV10, 0.33 (29%) in optB88-vdW and 0.29 (25%) in RPBE. In rev-vdW-DF2, all of them were too strong. RPBE's error is mostly that of NH₃ and two alkanes, which it binds too weakly or not at all. In rev-vdW-DF2, 7 differences between them of over 0.2 eV (0.61 on average) were 25% off, and 100% had the right sign. So rev-vdW-DF2 missed our pass mark (0.2 eV and 25%, with differences under 50% off and 85% right in sign). Trends between faces are barely tested. No measured case had a halogen, a precursor or a large ligand, or was on Mo or a compound.", "That check is of clean faces. Among spectators only two values were checked, water's binding among O on Ru and CO's barrier to burning among O on Rh (with 0.44 of a layer, against the measured 0.5), and the mean absolute error was 0.18 eV (20% of the mean size) in rev-vdW-DF2, 0.33 (37%) in r²SCAN+rVV10, 0.18 (21%) in optB88-vdW and 0.27 (30%) in RPBE. These are too few for a pass.", "A lower arrangement may exist. A fragment that is no step's reactant has seldom had such a start.", "Of 161 random states and tops on covered faces, a search twice as long from another seed found one lower by over 0.1 eV for 29 (18%), by 1.12 eV at most, and only a higher one for 25. It found one for 1 of the 2 that had none.", "In 14 random cases with no spin in the narrower cells, VASP's r²SCAN+rVV10 gave the saddles' heights over their two ends within 0.008 eV of this program's on average (1.0% of their mean size), and 0.04 eV at worst."], "search": "The learned potential PET-MAD relaxed 72 starts, and then 32 changes to the lowest. Some were set aside, as it bonded to a spectator (20 starts); a spectator broke up (2 starts). Another learned potential relaxed the lowest again. DFT relaxed 3 of the proposed structures.", "reaction": "3 CH4(g) → CH3CC* + 4.5 H2(g)", "its_energy_eV": {"covered": {"rev-vdW-DF2": 3.69, "r²SCAN+rVV10": 3.97, "optB88-vdW": 3.68, "RPBE": 4.83, "range": "1.15 eV, 28% of their mean size (0.29 eV without RPBE)", "signs": "agree"}, "clean": {"rev-vdW-DF2": 3.53, "r²SCAN+rVV10": 3.8, "optB88-vdW": 3.5, "RPBE": 4.51}}, "rise_from_the_clean_face_eV": {"rev-vdW-DF2": 0.16, "r²SCAN+rVV10": 0.17, "optB88-vdW": 0.17, "RPBE": 0.31, "range": "0.15 eV, 74% of their mean size (0.01 eV without RPBE)", "signs": "agree"}, "in_rev-vdW-DF2": {"bonded": "C to 2 Al and 2 Ni; C to 1 Ni", "bonded_on_the_clean_face": "C to 1 Al and 2 Ni; C to 1 Al and 1 Ni", "bonds_to_the_slab_Å": {"C1–Ni(s)": [1.86, 2.13], "C1–Al(s)": [2.24, 2.35], "C2–Ni(s)": [2.0]}, "own_bonds_Å": {"C1–C2": 1.3, "C2–C3": 1.47, "C3–H4": 1.1, "C3–H5": 1.1, "C3–H6": 1.1}, "bader_charge_e": -1.03, "bader_charges_e": {"C1": -0.87, "C2": -0.32, "C3": 0.06, "H4": 0.03, "H5": 0.02, "H6": 0.04}, "work_function_eV": {"the_layer_alone": 4.17, "with_it": 3.92}, "wavenumbers_cm-1": "69 146 164 225 255 296 324 439 930 972 1012 1338 1401 1408 1714 2916 2970 2994", "to_the_nearest_spectators_Å": ["H6–H(l) 2.46", "C1–Al(l) 2.86", "H6–H(l) 3.08"], "structure_Å": "C1 0.00 0.00 1.01; C2 -0.35 -1.07 1.67; C3 -0.52 -1.68 3.00; H4 -0.30 -2.76 2.98; H5 0.11 -1.20 3.76; H6 -1.58 -1.58 3.30; Al(s) 1.48 -1.23 -0.14; Al(s) -1.73 1.08 -0.16; Ni(s) -1.10 -1.41 -0.15; Ni(s) 0.74 1.25 -0.15; H(l) -3.38 -3.16 3.87; Al(l) 1.62 2.22 1.81; H(l) -4.27 -0.39 4.21"}, "run_times": ["a search for a fragment's layers with the learned potential PET-MAD (119 atoms): 1,716 s on 16 vCPUs (AMD EPYC).", "anneals by molecular dynamics, and relaxations with a learned potential, and not DFT (89 atoms): 105 s on one shared H100.", "relaxations with a learned potential, and not DFT, 2 runs (89 to 95 atoms): 1 to 2 s each on one shared H100.", "rev-vdW-DF2 relaxation of a slab in our DFT code, 8 runs (89 to 95 atoms): 91 to 617 s each on 16 vCPUs (AMD EPYC, Intel Xeon).", "rev-vdW-DF2 single point on a slab in our DFT code, with a search for lower electronic states, 3 runs (89 to 95 atoms): 42 to 384 s each on 16 vCPUs (AMD EPYC, Intel Xeon).", "a search for a fragment's poses with the learned potential PET-MAD (70 atoms): 144 s on 16 vCPUs (AMD EPYC).", "a search for a fragment's poses among spectators with the learned potential PET-MAD (95 atoms): 406 s on 16 vCPUs (Intel Xeon).", "r²SCAN+rVV10 single point on a slab in our DFT code, with a search for lower electronic states, 2 runs (89 to 95 atoms): 118 to 248 s each on 16 vCPUs (AMD EPYC, Intel Xeon).", "optB88-vdW single point on a slab in our DFT code, with a search for lower electronic states, 2 runs (89 to 95 atoms): 50 to 74 s each on 16 vCPUs (AMD EPYC, Intel Xeon).", "RPBE single point on a slab in our DFT code, with a search for lower electronic states, 2 runs (89 to 95 atoms): 21 to 36 s each on 16 vCPUs (AMD EPYC, Intel Xeon).", "rev-vdW-DF2 force constants of an adsorbate by finite differences in our DFT code (95 atoms): 1,053 s on 16 vCPUs (Intel Xeon)."]}